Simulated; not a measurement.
{"series": "On β-ZrF₄(-111), Al(CH₃)₂L hands one L to one Zr atom, and leaves with one of the surface's halogen atoms", "what_changes": "the ligand L", "about": "These values are gathered from the members' own records, and the series may have further members that aren't given here. A pair of members is compared in the methods that have both. The methods disagree on it if two put it in opposite orders, each by more than any stated margin, and it's otherwise too close to tell if one is within that margin. Signs are counted likewise. A percentage is null where the mean size is within the margin. Agreement between methods doesn't show that they're right.", "quantities": [{"quantity": "the barrier from the lowest earlier minimum on the surface to the saddle, in eV", "methods_and_checks": ["A model of a step in thermal atomic layer etching. Materials and reagents are varied systematically, so this pair needn't be a known or workable etch. A star marks what is bound to the surface. Each gas is the one written molecule, though some would condense or form dimers, as those of Al and Ga do strongly. Plane-wave PAW DFT on slabs in the DFT code, with no zero-point terms. A learned potential proposed the structures, r²SCAN+rVV10 converged them, and any other method is a single point on those. This sort missed our check against the temperatures at which chlorosilanes begin to exchange Cl for F on fluoride powders, which tests only an order. Over 14 cases, the path's highest point over the free reagent in r²SCAN+rVV10 put 16 of 22 like pairs (73%) in the measured order, where the mark was 75% and chance gives 50%. No other reagent or sort of surface was tested. Si(CH₃)₄, which doesn't react, lay above SiCl₄ on 5 of the 5 fluorides that have both values, where the mark was 5 of 6. No single step's measured barrier was found. RPBE has no dispersion term, so can put a state that dispersion binds, as it does a large adsorbed molecule, far too high. The methods' agreement is therefore also counted without it. A search with twice the effort and another seed led DFT to a highest saddle or a product over 0.1 eV lower in 8 of 28 repeated cases (by up to 1.19 eV), and to another sort of outcome in 3. On bare oxides alone, it found a lower one in 4 of 7. "], "members": [{"member": "CH₃", "note": "F* + Al(CH₃)₃ → CH₃* + AlF(CH₃)₂. Al goes to a terminal F of the same Zr atom. The Al–F bond is already made at the path's start, and its forming may have a barrier. In r²SCAN+rVV10 this path's own products lie 0.9 eV above the saddle. Its own record lists a doubt.", "r²SCAN+rVV10": 0.3, "HSE06-D3(BJ)": 0.34, "rev-vdW-DF2": 0.32, "RPBE": 0.61, "ωB97M-V": 0.35}, {"member": "Cl", "note": "No reliable value was found."}, {"member": "H", "note": "F* + AlH(CH₃)₂ → H* + AlF(CH₃)₂. Al goes to a terminal F of the same Zr atom. The Al–F bond is already made at the path's start, and its forming may have a barrier. In r²SCAN+rVV10 this path's own products lie 1.5 eV above the saddle. Its own record lists a doubt.", "r²SCAN+rVV10": 0.6, "HSE06-D3(BJ)": 0.53, "rev-vdW-DF2": 0.57, "RPBE": 0.36, "ωB97M-V": 0.57}], "agreement": {"margin": 0.03, "all methods but RPBE": {"on_each_member's_sign": {"agree": 2, "disagree": 0}, "on_each_pair's_order": {"agree": 1, "disagree": 0}}, "all methods": {"on_each_member's_sign": {"agree": 2, "disagree": 0}, "on_each_pair's_order": {"agree": 0, "disagree": 1}}, "HSE06-D3(BJ) against r²SCAN+rVV10": {"on_each_member's_sign": {"agree": 2, "disagree": 0}, "on_each_pair's_order": {"agree": 1, "disagree": 0}, "mean_difference": -0.015, "mean_absolute_difference_as_percent_of_the_mean_size": 12.2, "mean_absolute_difference_in_changes_between_members_as_percent_of_their_mean_size": 36.7}, "rev-vdW-DF2 against r²SCAN+rVV10": {"on_each_member's_sign": {"agree": 2, "disagree": 0}, "on_each_pair's_order": {"agree": 1, "disagree": 0}, "mean_difference": -0.005, "mean_absolute_difference_as_percent_of_the_mean_size": 5.6, "mean_absolute_difference_in_changes_between_members_as_percent_of_their_mean_size": 16.7}, "ωB97M-V against r²SCAN+rVV10": {"on_each_member's_sign": {"agree": 2, "disagree": 0}, "on_each_pair's_order": {"agree": 1, "disagree": 0}, "mean_difference": 0.01, "mean_absolute_difference_as_percent_of_the_mean_size": 8.9, "mean_absolute_difference_in_changes_between_members_as_percent_of_their_mean_size": 26.7}, "RPBE against r²SCAN+rVV10": {"on_each_member's_sign": {"agree": 2, "disagree": 0}, "on_each_pair's_order": {"agree": 0, "disagree": 1}, "mean_difference": 0.035, "mean_absolute_difference_as_percent_of_the_mean_size": 61.1, "mean_absolute_difference_in_changes_between_members_as_percent_of_their_mean_size": 183.3}}}, {"quantity": "the largest rise on the whole way from the reactants to the products, any desorption included, in eV", "methods_and_checks": ["A model of a step in thermal atomic layer etching. Materials and reagents are varied systematically, so this pair needn't be a known or workable etch. A star marks what is bound to the surface. Each gas is the one written molecule, though some would condense or form dimers, as those of Al and Ga do strongly. Plane-wave PAW DFT on slabs in the DFT code, with no zero-point terms. A learned potential proposed the structures, r²SCAN+rVV10 converged them, and any other method is a single point on those. This sort missed our check against the temperatures at which chlorosilanes begin to exchange Cl for F on fluoride powders, which tests only an order. Over 14 cases, the path's highest point over the free reagent in r²SCAN+rVV10 put 16 of 22 like pairs (73%) in the measured order, where the mark was 75% and chance gives 50%. No other reagent or sort of surface was tested. Si(CH₃)₄, which doesn't react, lay above SiCl₄ on 5 of the 5 fluorides that have both values, where the mark was 5 of 6. No single step's measured barrier was found. RPBE has no dispersion term, so can put a state that dispersion binds, as it does a large adsorbed molecule, far too high. The methods' agreement is therefore also counted without it. A search with twice the effort and another seed led DFT to a highest saddle or a product over 0.1 eV lower in 8 of 28 repeated cases (by up to 1.19 eV), and to another sort of outcome in 3. On bare oxides alone, it found a lower one in 4 of 7. "], "members": [{"member": "CH₃", "note": "F* + Al(CH₃)₃ → CH₃* + AlF(CH₃)₂. Al goes to a terminal F of the same Zr atom. The Al–F bond is already made at the path's start, and its forming may have a barrier. In r²SCAN+rVV10 this path's own products lie 0.9 eV above the saddle. In r²SCAN+rVV10 it is the leaving molecule's desorption (with any later settling of the surface), after the exchange, from the most strongly bound state that a separate search found, into which no path was calculated. Along the path alone it's 1.57 eV. Its own record lists a doubt.", "r²SCAN+rVV10": 2.01, "HSE06-D3(BJ)": 1.88, "rev-vdW-DF2": 1.61, "RPBE": 0.75, "ωB97M-V": 1.97}, {"member": "Cl", "note": "No reliable value was found."}, {"member": "H", "note": "F* + AlH(CH₃)₂ → H* + AlF(CH₃)₂. Al goes to a terminal F of the same Zr atom. The Al–F bond is already made at the path's start, and its forming may have a barrier. In r²SCAN+rVV10 this path's own products lie 1.5 eV above the saddle. It runs up to products 0.2 eV above their lowest form. Its own record lists a doubt.", "r²SCAN+rVV10": 2.15, "HSE06-D3(BJ)": 2.08, "rev-vdW-DF2": 1.86, "RPBE": 0.95, "ωB97M-V": 2.01}], "agreement": {"margin": 0.03, "all methods but RPBE": {"on_each_member's_sign": {"agree": 2, "disagree": 0}, "on_each_pair's_order": {"agree": 1, "disagree": 0}}, "all methods": {"on_each_member's_sign": {"agree": 2, "disagree": 0}, "on_each_pair's_order": {"agree": 1, "disagree": 0}}, "HSE06-D3(BJ) against r²SCAN+rVV10": {"on_each_member's_sign": {"agree": 2, "disagree": 0}, "on_each_pair's_order": {"agree": 1, "disagree": 0}, "mean_difference": -0.1, "mean_absolute_difference_as_percent_of_the_mean_size": 4.8, "mean_absolute_difference_in_changes_between_members_as_percent_of_their_mean_size": 42.9}, "rev-vdW-DF2 against r²SCAN+rVV10": {"on_each_member's_sign": {"agree": 2, "disagree": 0}, "on_each_pair's_order": {"agree": 1, "disagree": 0}, "mean_difference": -0.345, "mean_absolute_difference_as_percent_of_the_mean_size": 16.6, "mean_absolute_difference_in_changes_between_members_as_percent_of_their_mean_size": 78.6}, "ωB97M-V against r²SCAN+rVV10": {"on_each_member's_sign": {"agree": 2, "disagree": 0}, "on_each_pair's_order": {"agree": 1, "disagree": 0}, "mean_difference": -0.09, "mean_absolute_difference_as_percent_of_the_mean_size": 4.3, "mean_absolute_difference_in_changes_between_members_as_percent_of_their_mean_size": 71.4}, "RPBE against r²SCAN+rVV10": {"on_each_member's_sign": {"agree": 2, "disagree": 0}, "on_each_pair's_order": {"agree": 1, "disagree": 0}, "mean_difference": -1.23, "mean_absolute_difference_as_percent_of_the_mean_size": 59.1, "mean_absolute_difference_in_changes_between_members_as_percent_of_their_mean_size": 42.9}}}, {"quantity": "the saddle's energy from the gas, in eV", "methods_and_checks": ["A model of a step in thermal atomic layer etching. Materials and reagents are varied systematically, so this pair needn't be a known or workable etch. A star marks what is bound to the surface. Each gas is the one written molecule, though some would condense or form dimers, as those of Al and Ga do strongly. Plane-wave PAW DFT on slabs in the DFT code, with no zero-point terms. A learned potential proposed the structures, r²SCAN+rVV10 converged them, and any other method is a single point on those. This sort missed our check against the temperatures at which chlorosilanes begin to exchange Cl for F on fluoride powders, which tests only an order. Over 14 cases, the path's highest point over the free reagent in r²SCAN+rVV10 put 16 of 22 like pairs (73%) in the measured order, where the mark was 75% and chance gives 50%. No other reagent or sort of surface was tested. Si(CH₃)₄, which doesn't react, lay above SiCl₄ on 5 of the 5 fluorides that have both values, where the mark was 5 of 6. No single step's measured barrier was found. RPBE has no dispersion term, so can put a state that dispersion binds, as it does a large adsorbed molecule, far too high. The methods' agreement is therefore also counted without it. A search with twice the effort and another seed led DFT to a highest saddle or a product over 0.1 eV lower in 8 of 28 repeated cases (by up to 1.19 eV), and to another sort of outcome in 3. On bare oxides alone, it found a lower one in 4 of 7. "], "members": [{"member": "CH₃", "note": "F* + Al(CH₃)₃ → CH₃* + AlF(CH₃)₂. Al goes to a terminal F of the same Zr atom. The Al–F bond is already made at the path's start, and its forming may have a barrier. In r²SCAN+rVV10 this path's own products lie 0.9 eV above the saddle. Its own record lists a doubt.", "r²SCAN+rVV10": -0.53, "HSE06-D3(BJ)": -0.5, "rev-vdW-DF2": -0.31, "RPBE": 0.75, "ωB97M-V": -0.48}, {"member": "Cl", "note": "No reliable value was found."}, {"member": "H", "note": "F* + AlH(CH₃)₂ → H* + AlF(CH₃)₂. Al goes to a terminal F of the same Zr atom. The Al–F bond is already made at the path's start, and its forming may have a barrier. In r²SCAN+rVV10 this path's own products lie 1.5 eV above the saddle. Its own record lists a doubt.", "r²SCAN+rVV10": -1.0, "HSE06-D3(BJ)": -1.03, "rev-vdW-DF2": -0.73, "RPBE": -0.02, "ωB97M-V": -0.95}], "agreement": {"margin": 0.03, "all methods but RPBE": {"on_each_member's_sign": {"agree": 2, "disagree": 0}, "on_each_pair's_order": {"agree": 1, "disagree": 0}}, "all methods": {"on_each_member's_sign": {"agree": 0, "disagree": 1, "too_close_to_tell": 1}, "on_each_pair's_order": {"agree": 1, "disagree": 0}}, "HSE06-D3(BJ) against r²SCAN+rVV10": {"on_each_member's_sign": {"agree": 2, "disagree": 0}, "on_each_pair's_order": {"agree": 1, "disagree": 0}, "mean_difference": 0.0, "mean_absolute_difference_as_percent_of_the_mean_size": 3.9, "mean_absolute_difference_in_changes_between_members_as_percent_of_their_mean_size": 12.8}, "rev-vdW-DF2 against r²SCAN+rVV10": {"on_each_member's_sign": {"agree": 2, "disagree": 0}, "on_each_pair's_order": {"agree": 1, "disagree": 0}, "mean_difference": 0.245, "mean_absolute_difference_as_percent_of_the_mean_size": 32.0, "mean_absolute_difference_in_changes_between_members_as_percent_of_their_mean_size": 10.6}, "ωB97M-V against r²SCAN+rVV10": {"on_each_member's_sign": {"agree": 2, "disagree": 0}, "on_each_pair's_order": {"agree": 1, "disagree": 0}, "mean_difference": 0.05, "mean_absolute_difference_as_percent_of_the_mean_size": 6.5, "mean_absolute_difference_in_changes_between_members_as_percent_of_their_mean_size": 0.0}, "RPBE against r²SCAN+rVV10": {"on_each_member's_sign": {"agree": 0, "disagree": 1, "too_close_to_tell": 1}, "on_each_pair's_order": {"agree": 1, "disagree": 0}, "mean_difference": 1.13, "mean_absolute_difference_as_percent_of_the_mean_size": 147.7, "mean_absolute_difference_in_changes_between_members_as_percent_of_their_mean_size": 63.8}}}, {"quantity": "the adsorption energy, in eV", "methods_and_checks": ["A model of a step in thermal atomic layer etching. Materials and reagents are varied systematically, so this pair needn't be a known or workable etch. A star marks what is bound to the surface. Each gas is the one written molecule, though some would condense or form dimers, as those of Al and Ga do strongly. Plane-wave PAW DFT on slabs in the DFT code, with no zero-point terms. A learned potential proposed the structures, r²SCAN+rVV10 converged them, and any other method is a single point on those. This sort missed our check against the temperatures at which chlorosilanes begin to exchange Cl for F on fluoride powders, which tests only an order. Over 14 cases, the path's highest point over the free reagent in r²SCAN+rVV10 put 16 of 22 like pairs (73%) in the measured order, where the mark was 75% and chance gives 50%. No other reagent or sort of surface was tested. Si(CH₃)₄, which doesn't react, lay above SiCl₄ on 5 of the 5 fluorides that have both values, where the mark was 5 of 6. No single step's measured barrier was found. RPBE has no dispersion term, so can put a state that dispersion binds, as it does a large adsorbed molecule, far too high. The methods' agreement is therefore also counted without it. A search with twice the effort and another seed led DFT to a highest saddle or a product over 0.1 eV lower in 8 of 28 repeated cases (by up to 1.19 eV), and to another sort of outcome in 3. On bare oxides alone, it found a lower one in 4 of 7. "], "members": [{"member": "CH₃", "note": "F* + Al(CH₃)₃ → CH₃* + AlF(CH₃)₂. The gas is bound as an adduct, by its Al to the surface's F. Its own record lists a doubt.", "r²SCAN+rVV10": -0.87, "HSE06-D3(BJ)": -0.75, "rev-vdW-DF2": -0.55, "RPBE": 0.31, "ωB97M-V": -0.78}, {"member": "Cl", "note": "F* + AlCl(CH₃)₂ → Cl* + AlF(CH₃)₂. The gas is bound as an adduct, by its Al to the surface's F. Its own record lists a doubt.", "r²SCAN+rVV10": -1.33, "HSE06-D3(BJ)": -1.33, "rev-vdW-DF2": -1.05, "RPBE": -0.06, "ωB97M-V": -1.34}, {"member": "H", "note": "F* + AlH(CH₃)₂ → H* + AlF(CH₃)₂. The gas is bound as an adduct, by its Al to the surface's F. Its own record lists a doubt.", "r²SCAN+rVV10": -1.6, "HSE06-D3(BJ)": -1.55, "rev-vdW-DF2": -1.3, "RPBE": -0.38, "ωB97M-V": -1.52}], "agreement": {"margin": 0.03, "all methods but RPBE": {"on_each_member's_sign": {"agree": 3, "disagree": 0}, "on_each_pair's_order": {"agree": 3, "disagree": 0}}, "all methods": {"on_each_member's_sign": {"agree": 2, "disagree": 1}, "on_each_pair's_order": {"agree": 3, "disagree": 0}}, "HSE06-D3(BJ) against r²SCAN+rVV10": {"on_each_member's_sign": {"agree": 3, "disagree": 0}, "on_each_pair's_order": {"agree": 3, "disagree": 0}, "mean_difference": 0.0567, "mean_absolute_difference_as_percent_of_the_mean_size": 4.5, "mean_absolute_difference_in_changes_between_members_as_percent_of_their_mean_size": 16.4}, "rev-vdW-DF2 against r²SCAN+rVV10": {"on_each_member's_sign": {"agree": 3, "disagree": 0}, "on_each_pair's_order": {"agree": 3, "disagree": 0}, "mean_difference": 0.3, "mean_absolute_difference_as_percent_of_the_mean_size": 23.7, "mean_absolute_difference_in_changes_between_members_as_percent_of_their_mean_size": 5.5}, "ωB97M-V against r²SCAN+rVV10": {"on_each_member's_sign": {"agree": 3, "disagree": 0}, "on_each_pair's_order": {"agree": 3, "disagree": 0}, "mean_difference": 0.0533, "mean_absolute_difference_as_percent_of_the_mean_size": 4.7, "mean_absolute_difference_in_changes_between_members_as_percent_of_their_mean_size": 13.7}, "RPBE against r²SCAN+rVV10": {"on_each_member's_sign": {"agree": 2, "disagree": 1}, "on_each_pair's_order": {"agree": 3, "disagree": 0}, "mean_difference": 1.22, "mean_absolute_difference_as_percent_of_the_mean_size": 96.6, "mean_absolute_difference_in_changes_between_members_as_percent_of_their_mean_size": 12.3}}}, {"quantity": "the reaction energy, in eV", "methods_and_checks": ["A model of a step in thermal atomic layer etching. Materials and reagents are varied systematically, so this pair needn't be a known or workable etch. A star marks what is bound to the surface. Each gas is the one written molecule, though some would condense or form dimers, as those of Al and Ga do strongly. Plane-wave PAW DFT on slabs in the DFT code, with no zero-point terms. A learned potential proposed the structures, r²SCAN+rVV10 converged them, and any other method is a single point on those. This sort missed our check against the temperatures at which chlorosilanes begin to exchange Cl for F on fluoride powders, which tests only an order. Over 14 cases, the path's highest point over the free reagent in r²SCAN+rVV10 put 16 of 22 like pairs (73%) in the measured order, where the mark was 75% and chance gives 50%. No other reagent or sort of surface was tested. Si(CH₃)₄, which doesn't react, lay above SiCl₄ on 5 of the 5 fluorides that have both values, where the mark was 5 of 6. No single step's measured barrier was found. RPBE has no dispersion term, so can put a state that dispersion binds, as it does a large adsorbed molecule, far too high. The methods' agreement is therefore also counted without it. A search with twice the effort and another seed led DFT to a highest saddle or a product over 0.1 eV lower in 8 of 28 repeated cases (by up to 1.19 eV), and to another sort of outcome in 3. On bare oxides alone, it found a lower one in 4 of 7. "], "members": [{"member": "CH₃", "note": "F* + Al(CH₃)₃ → CH₃* + AlF(CH₃)₂. Its own record lists a doubt.", "r²SCAN+rVV10": 0.33, "HSE06-D3(BJ)": 0.34, "rev-vdW-DF2": 0.36, "RPBE": 0.47, "ωB97M-V": 0.33}, {"member": "Cl", "note": "F* + AlCl(CH₃)₂ → Cl* + AlF(CH₃)₂. Its own record lists a doubt.", "r²SCAN+rVV10": 0.05, "HSE06-D3(BJ)": 0.05, "rev-vdW-DF2": 0.05, "RPBE": 0.14, "ωB97M-V": 0.08}, {"member": "H", "note": "F* + AlH(CH₃)₂ → H* + AlF(CH₃)₂. The surface after is in the lowest form that was found with the ligand on that atom, and not the path's own. In that form the metal atom has moved by 3.0 Å, and the value includes that. In that form, 1 H lies under the surface, and no way there was calculated. So that state's energy isn't that of binding on top. Its own record lists a doubt.", "r²SCAN+rVV10": 0.36, "rev-vdW-DF2": 0.3, "HSE06-D3(BJ)": 0.3, "ωB97M-V": 0.48}]}]}